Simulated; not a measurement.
{"subject": "Diffusion of Ta along the Σ5 (210)[001] symmetric tilt boundary of W (bcc)", "series": ["Solutes and the host's own atoms diffusing along the Σ5 (210)[001] symmetric tilt boundary of W (bcc), in which the moving element changes", "Diffusion of Ta along grain boundaries of W (bcc), in which the boundary changes", "Diffusion of Ta along the Σ5 (210)[001] symmetric tilt boundary of metals, in which the host changes"], "method": "Plane-wave PAW r²SCAN, at a cutoff of 330 eV, with no spin–orbit coupling, zero-point energy, tunnelling or entropy. The periodic cell has 146 sites and one defect, 7.1 Å from its images. Its size is fixed, as are the atoms at its second boundary, 13.2 Å away. The perfect crystal's cell has 128 sites, and meshes that are about as dense. A learned potential proposed the defect's forms and the hops between them, some of several atoms at once, within about 4.5 Å of the boundary. An optimiser of ours then relaxed on r²SCAN's forces the forms that might be lowest, and the forms and saddles of the lowest routes, aiming at 0.03 eV/Å, on 4 k-points and with a Gaussian smearing of 0.25 eV. Those runs had no spin. It passed by those of the host's hops that the potential, corrected by the case's DFT results, put about 0.3 eV or more under their route's top. For some lesser hop it found only a path that stays under the route's top, and no saddle. Hops in which atoms pass from site to site in a ring round the cell were left out. Each relaxed hop was traced from end to end, in steps that move no atom by more than about 1 Å, so a short one may have no points but its ends and its top. No frequencies were calculated. Each energy is a single point on 24 k-points, with a search for lower electronic states, extrapolated from a smearing of 0.15 eV. There the program solves a few k-points and interpolates to the rest, and the search's trials take a coarser mesh. The other methods are such single points on r²SCAN's deciding structures, on 24 k-points, scaled to their own volume of W: PBEsol (330 eV, lengths × 0.9952) and RPBE (330 eV, lengths × 1.0091). Lengths, charges and moments are r²SCAN's. A route is a chain of hops that carries Ta on without end, at least partly along the named direction, and its migration barrier is its highest point over that defect's lowest form. A guest and its vacancy or extra atom travel together, within about half the cell's width, so routes on which they part are left out. Each activation energy counts from the lowest state in its own cell, so where the boundary binds the mover it can have a higher one than the crystal and still carry more. An activation energy adds the cost of forming that defect from the lowest state of Ta in the same cell, with the host's atoms taken from or given to the perfect crystal.", "known_errors": "In random cases without a gap, a second search, twice as hard and on another potential, changed the easiest direction's value by 0.03 eV on average (2% of the mean value), and by over 0.1 eV in 4 of 32, and the other direction's by 0.02 eV on average (1% of the mean value), and by over 0.1 eV in 3 of 32. In tests, mostly of metals' grain boundaries, a new search in a cell of about twice the area changed the easiest direction's value by 0.15 eV on average (8% of the mean value), and by over 0.1 eV in 7 of 12, and the other direction's by 0.13 eV on average (6% of the mean value), and by over 0.1 eV in 3 of 11. One ordered boundary or interface at 0 K isn't a real one, which is more disordered and has many routes.", "lab_check": "This sort missed its lab check, of activation energies in metals. Differences between guests in one metal were off by 0.41 eV, or 148% of their measured size. Differences between metals' self-diffusion were off by 0.50 eV, or 54% of their measured size. Most guests' measurements are of the triple product, which includes segregation, and were compared with the route's top over the guest in the perfect crystal. The median of three of our higher-energy boundaries stood for a polycrystal. Each was taken in its easiest direction, though a real polycrystal needs the harder ones too.", "clean_boundary": {"method": "r²SCAN", "crystal": "bcc", "sigma": 5, "disorientation_deg": 36.87, "energy_J_m2": 2.856, "excess_volume_A": 0.3, "work_of_separation_J_m2": 5.21, "roomiest_hole_radius_A": 2.09, "roomiest_hole_radius_in_the_bulk_A": 1.77, "repeat_in_coincidence_cells": 4, "found_by": "A search of 7,752 trials on interatomic potentials, ranked by the learned PET-MAD, varied the grains' slide, the boundary's number of atoms and its repeat, at the crystal's composition. r²SCAN relaxed the lowest candidates, and this is the lowest of those that ended soundly, or the simplest that ties with it. Another form lies within 3% of its energy."}, "doubts": ["Some of these results are doubtful; see the notes after them."], "in_the_perfect_crystal": [{"defect": "Ta on a site", "searched": {"PET-MAD": {"starts": 5, "forms": 1}, "r²SCAN": {"forms": 1}}, "forms": [{"form": "A", "Ta": {"neighbours_A": {"W": [2.76, 2.76, 2.76, 2.76, 2.76, 2.76, 2.76, 2.76, 3.17, 3.17, 3.17, 3.17, 3.17, 3.17]}, "next_atom_beyond_those_A": 4.49, "Voronoi_volume_A3": 16.2, "from_the_nearest_W_site_A": 0.0, "Bader_charge_e": 0.81}, "over_the_lowest_form_eV": {"r²SCAN": 0.0}}], "lowest_form_over_the_lowest_state_of_Ta_here_eV": {"r²SCAN": 0.0, "PBEsol": 0.0, "RPBE": 0.0}}, {"defect": "Ta in place of W, with one W vacancy", "searched": {"PET-MAD": {"starts": 25, "forms": 6, "paths": 15}, "r²SCAN": {"forms": 5, "paths": 2, "further_tops_looked_at": 1}}, "forms": [{"form": "A", "Ta": {"neighbours_A": {"W": [2.76, 2.76, 2.76, 2.76, 2.76, 2.76, 2.76, 2.76, 3.17, 3.17, 3.17, 3.17, 3.2, 3.2]}, "next_atom_beyond_those_A": 4.48, "Voronoi_volume_A3": 16.2, "from_the_nearest_W_site_A": 0.0, "Bader_charge_e": 0.79}, "emptiest_W_site_before_it_was_emptied": {"neighbours_A": {"W": [2.74, 2.74, 2.74, 2.74, 2.74, 2.74, 2.74, 2.74, 3.17, 3.17, 3.17, 3.17, 3.17, 3.17]}, "next_atom_beyond_those_A": 4.48, "Voronoi_volume_A3": 15.9}, "nearest_atom_to_that_site_now_A": 2.71, "Ta_to_that_A": 6.34, "over_the_lowest_form_eV": {"r²SCAN": 0.0}}, {"form": "B", "Ta": {"neighbours_A": {"W": [2.76, 2.76, 2.76, 2.76, 2.76, 2.76, 2.76, 2.78, 3.17, 3.17, 3.17, 3.17, 3.17, 3.19]}, "next_atom_beyond_those_A": 4.48, "Voronoi_volume_A3": 16.2, "from_the_nearest_W_site_A": 0.0, "Bader_charge_e": 0.81}, "emptiest_W_site_before_it_was_emptied": {"neighbours_A": {"W": [2.74, 2.74, 2.74, 2.74, 2.74, 2.74, 2.74, 2.74, 3.17, 3.17, 3.17, 3.17, 3.17, 3.17]}, "next_atom_beyond_those_A": 4.48, "Voronoi_volume_A3": 15.9}, "nearest_atom_to_that_site_now_A": 2.71, "Ta_to_that_A": 5.25, "over_the_lowest_form_eV": {"r²SCAN": 0.01}}, {"form": "C", "Ta": {"neighbours_A": {"W": [2.76, 2.76, 2.76, 2.76, 2.76, 2.76, 2.77, 2.77, 3.16, 3.16, 3.16, 3.16, 3.18, 3.18]}, "next_atom_beyond_those_A": 4.47, "Voronoi_volume_A3": 16.2, "from_the_nearest_W_site_A": 0.01, "Bader_charge_e": 0.82}, "emptiest_W_site_before_it_was_emptied": {"neighbours_A": {"W": [2.74, 2.74, 2.74, 2.74, 2.74, 2.74, 2.74, 2.74, 3.17, 3.17, 3.17, 3.17, 3.17, 3.17]}, "next_atom_beyond_those_A": 4.48, "Voronoi_volume_A3": 15.9}, "nearest_atom_to_that_site_now_A": 2.71, "Ta_to_that_A": 4.47, "over_the_lowest_form_eV": {"r²SCAN": 0.02}}, {"form": "D", "Ta": {"neighbours_A": {"W": [2.74, 2.74, 2.74, 2.78, 2.78, 2.78, 2.84, 3.11, 3.11, 3.11, 3.22, 3.22, 3.22]}, "next_atom_beyond_those_A": 4.38, "Voronoi_volume_A3": 17.9, "from_the_nearest_W_site_A": 0.09, "Bader_charge_e": 0.87}, "emptiest_W_site_before_it_was_emptied": {"neighbours_A": {"W": [2.74, 2.74, 2.74, 2.74, 2.74, 2.74, 2.74, 2.74, 3.17, 3.17, 3.17, 3.17, 3.17, 3.17]}, "next_atom_beyond_those_A": 4.48, "Voronoi_volume_A3": 15.9}, "nearest_atom_to_that_site_now_A": 2.66, "Ta_to_that_A": 2.66, "over_the_lowest_form_eV": {"r²SCAN": 0.03}}, {"form": "E", "Ta": {"neighbours_A": {"W": [2.76, 2.76, 2.76, 2.76, 2.76, 2.76, 2.77, 2.79, 3.17, 3.17, 3.17, 3.18, 3.18, 3.18]}, "next_atom_beyond_those_A": 4.48, "Voronoi_volume_A3": 16.2, "from_the_nearest_W_site_A": 0.01, "Bader_charge_e": 0.81}, "emptiest_W_site_before_it_was_emptied": {"neighbours_A": {"W": [2.74, 2.74, 2.74, 2.74, 2.74, 2.74, 2.74, 2.74, 3.17, 3.17, 3.17, 3.17, 3.17, 3.17]}, "next_atom_beyond_those_A": 4.48, "Voronoi_volume_A3": 15.9}, "nearest_atom_to_that_site_now_A": 2.7, "Ta_to_that_A": 5.48, "over_the_lowest_form_eV": {"r²SCAN": 0.06}}], "lowest_form_over_the_lowest_state_of_Ta_here_eV": {"r²SCAN": 3.57, "PBEsol": 3.39, "RPBE": 3.19}, "main_hops": [{"hop": 1, "between_forms": ["D", "D"], "atoms_that_move_A": [["Ta", 2.57]], "Ta_at_the_top": {"neighbours_A": {"W": [2.7, 2.7, 2.7, 2.7, 2.7, 2.7]}, "next_atom_beyond_those_A": 3.4, "Voronoi_volume_A3": 20.0, "Bader_charge_e": 0.81}, "top_over_its_two_ends_eV": {"r²SCAN": [1.61, 1.61]}, "top_over_the_lowest_form_eV": {"r²SCAN": 1.64}}, {"hop": 2, "between_forms": ["D", "C"], "atoms_that_move_A": [["W", 2.68]], "W_at_the_top": {"neighbours_A": {"W": [2.67, 2.67, 2.67, 2.71, 2.71, 2.71]}, "next_atom_beyond_those_A": 3.23, "Voronoi_volume_A3": 19.6, "Bader_charge_e": 0.09}, "top_over_its_two_ends_eV": {"r²SCAN": [1.88, 1.89]}, "top_over_the_lowest_form_eV": {"r²SCAN": 1.91}}], "lowest_route_in_any_direction": {"hops_in_a_repeat": 7, "repeat_A": 2.74, "highest_hop": 2, "migration_barrier_eV": {"r²SCAN": 1.91, "PBEsol": 1.78, "RPBE": 1.69}}}, {"defect": "Ta as an interstitial, or on a site beside an interstitial W atom", "not_calculated": "The learned potential put this defect's forms, and any routes that it found, over 1 eV above another's."}], "at_the_boundary": [{"defect": "Ta on a site", "searched": {"PET-MAD": {"starts": 41, "forms": 26}, "r²SCAN": {"forms": 5}}, "forms": [{"form": "A", "Ta": {"height_A": 1.37, "neighbours_A": {"W": [2.78, 2.83, 2.85, 2.87, 2.93, 2.98, 3.05, 3.12, 3.17, 3.25, 3.31, 3.32, 3.35, 3.36, 3.39]}, "next_atom_beyond_those_A": 4.37, "Voronoi_volume_A3": 19.1, "from_the_nearest_W_site_A": 0.06, "Bader_charge_e": 0.89}, "over_the_lowest_form_eV": {"r²SCAN": 0.0}}, {"form": "B", "Ta": {"height_A": 1.37, "neighbours_A": {"W": [2.78, 2.83, 2.86, 2.87, 2.93, 2.98, 3.05, 3.13, 3.17, 3.24, 3.32, 3.32, 3.35, 3.35, 3.39]}, "next_atom_beyond_those_A": 4.38, "Voronoi_volume_A3": 19.1, "from_the_nearest_W_site_A": 0.11, "Bader_charge_e": 0.89}, "over_the_lowest_form_eV": {"r²SCAN": 0.03}}, {"form": "C", "Ta": {"height_A": 1.39, "neighbours_A": {"W": [2.78, 2.82, 2.84, 2.85, 2.89, 2.9, 2.98, 3.12, 3.19, 3.32, 3.33, 3.34, 3.35, 3.36, 3.37]}, "next_atom_beyond_those_A": 4.28, "Voronoi_volume_A3": 18.8, "from_the_nearest_W_site_A": 0.07, "Bader_charge_e": 0.88}, "over_the_lowest_form_eV": {"r²SCAN": 0.04}}], "lowest_form_over_the_lowest_state_of_Ta_here_eV": {"r²SCAN": 0.0, "PBEsol": 0.0, "RPBE": 0.0}}, {"defect": "Ta in place of W, with one W vacancy", "searched": {"PET-MAD": {"starts": 296, "forms": 337, "paths": 453}, "r²SCAN": {"forms": 68, "paths": 15, "further_tops_looked_at": 18}}, "forms": [{"form": "A", "Ta": {"height_A": 1.26, "neighbours_A": {"W": [2.8, 2.86, 2.87, 2.89, 3.0, 3.03, 3.12, 3.18, 3.18, 3.19, 3.25, 3.26, 3.36, 3.42, 3.43]}, "next_atom_beyond_those_A": 3.99, "Voronoi_volume_A3": 19.5, "from_the_nearest_W_site_A": 0.19, "Bader_charge_e": 0.9}, "emptiest_W_site_before_it_was_emptied": {"height_A": 0.32, "neighbours_A": {"W": [2.52, 2.58, 2.63, 2.66, 2.74, 2.78, 2.79, 2.94, 3.04]}, "next_atom_beyond_those_A": 3.29, "Voronoi_volume_A3": 16.1}, "nearest_atom_to_that_site_now_A": 1.63, "Ta_to_that_A": 6.66, "host_atoms_well_off_their_sites": 2, "over_the_lowest_form_eV": {"r²SCAN": 0.0}}, {"form": "B", "Ta": {"height_A": 1.26, "neighbours_A": {"W": [2.82, 2.85, 2.87, 2.88, 3.02, 3.02, 3.16, 3.18, 3.18, 3.21, 3.22, 3.24, 3.36, 3.42, 3.44]}, "next_atom_beyond_those_A": 3.98, "Voronoi_volume_A3": 19.5, "from_the_nearest_W_site_A": 0.24, "Bader_charge_e": 0.91}, "emptiest_W_site_before_it_was_emptied": {"height_A": 0.32, "neighbours_A": {"W": [2.52, 2.58, 2.63, 2.66, 2.74, 2.78, 2.79, 2.94, 3.04]}, "next_atom_beyond_those_A": 3.29, "Voronoi_volume_A3": 16.1}, "nearest_atom_to_that_site_now_A": 1.65, "Ta_to_that_A": 4.13, "host_atoms_well_off_their_sites": 2, "over_the_lowest_form_eV": {"r²SCAN": 0.01}}, {"form": "C", "Ta": {"height_A": 1.3, "neighbours_A": {"W": [2.81, 2.83, 2.86, 2.9, 2.95, 3.01, 3.15, 3.22, 3.24, 3.26, 3.26, 3.29, 3.39, 3.41, 3.41]}, "next_atom_beyond_those_A": 4.02, "Voronoi_volume_A3": 19.6, "from_the_nearest_W_site_A": 0.17, "Bader_charge_e": 0.86}, "emptiest_W_site_before_it_was_emptied": {"height_A": 0.32, "neighbours_A": {"W": [2.52, 2.58, 2.63, 2.66, 2.74, 2.78, 2.79, 2.94, 3.04]}, "next_atom_beyond_those_A": 3.29, "Voronoi_volume_A3": 16.1}, "nearest_atom_to_that_site_now_A": 1.63, "Ta_to_that_A": 6.7, "host_atoms_well_off_their_sites": 3, "over_the_lowest_form_eV": {"r²SCAN": 0.06}}, {"form": "D", "Ta": {"height_A": 0.14, "neighbours_A": {"W": [2.6, 2.69, 2.79, 2.86, 2.9, 2.92, 3.08, 3.1, 3.17, 3.29, 3.36, 3.39]}, "next_atom_beyond_those_A": 3.73, "Voronoi_volume_A3": 19.0, "from_the_nearest_W_site_A": 0.41, "Bader_charge_e": 0.78}, "emptiest_W_site_before_it_was_emptied": {"height_A": 0.32, "neighbours_A": {"W": [2.52, 2.58, 2.63, 2.66, 2.74, 2.78, 2.79, 2.94, 3.04]}, "next_atom_beyond_those_A": 3.29, "Voronoi_volume_A3": 16.1}, "nearest_atom_to_that_site_now_A": 1.55, "Ta_to_that_A": 4.65, "host_atoms_well_off_their_sites": 2, "over_the_lowest_form_eV": {"r²SCAN": 0.38}}, {"form": "E", "Ta": {"height_A": 2.3, "neighbours_A": {"W": [2.68, 2.73, 2.75, 2.77, 2.78, 2.8, 2.81, 2.82, 3.1, 3.13, 3.17, 3.18, 3.22]}, "next_atom_beyond_those_A": 4.13, "Voronoi_volume_A3": 16.4, "from_the_nearest_W_site_A": 0.19, "Bader_charge_e": 0.74}, "emptiest_W_site_before_it_was_emptied": {"height_A": 0.32, "neighbours_A": {"W": [2.52, 2.58, 2.63, 2.66, 2.74, 2.78, 2.79, 2.94, 3.04]}, "next_atom_beyond_those_A": 3.29, "Voronoi_volume_A3": 16.1}, "nearest_atom_to_that_site_now_A": 1.65, "Ta_to_that_A": 2.67, "host_atoms_well_off_their_sites": 2, "over_the_lowest_form_eV": {"r²SCAN": 0.65}}, {"form": "F", "Ta": {"height_A": 1.4, "neighbours_A": {"W": [2.72, 2.73, 2.81, 2.84, 2.88, 2.97, 3.15, 3.23, 3.26, 3.31, 3.33, 3.36, 3.36, 3.41]}, "next_atom_beyond_those_A": 3.79, "Voronoi_volume_A3": 19.3, "from_the_nearest_W_site_A": 0.11, "Bader_charge_e": 0.85}, "emptiest_W_site_before_it_was_emptied": {"height_A": 0.32, "neighbours_A": {"W": [2.52, 2.58, 2.63, 2.66, 2.74, 2.78, 2.79, 2.94, 3.04]}, "next_atom_beyond_those_A": 3.29, "Voronoi_volume_A3": 16.1}, "nearest_atom_to_that_site_now_A": 1.7, "Ta_to_that_A": 3.31, "host_atoms_well_off_their_sites": 2, "over_the_lowest_form_eV": {"r²SCAN": 1.82}}, {"form": "G", "Ta": {"height_A": 1.08, "neighbours_A": {"W": [2.66, 2.71, 2.72, 2.72, 2.79, 2.9, 3.01, 3.07, 3.1, 3.23, 3.25, 3.35]}, "next_atom_beyond_those_A": 4.27, "Voronoi_volume_A3": 19.4, "from_the_nearest_W_site_A": 0.21, "Bader_charge_e": 0.76}, "emptiest_W_site_before_it_was_emptied": {"height_A": 1.46, "neighbours_A": {"W": [2.74, 2.79, 2.81, 2.82, 2.83, 2.86, 2.91, 3.12, 3.18, 3.31, 3.32, 3.37, 3.38, 3.38, 3.42]}, "next_atom_beyond_those_A": 4.28, "Voronoi_volume_A3": 18.3}, "nearest_atom_to_that_site_now_A": 2.58, "Ta_to_that_A": 2.58, "over_the_lowest_form_eV": {"r²SCAN": 3.07}}, {"form": "H", "Ta": {"height_A": 2.26, "neighbours_A": {"W": [2.69, 2.76, 2.78, 2.8, 2.86, 2.89, 3.06, 3.08, 3.1, 3.14, 3.28, 3.36]}, "next_atom_beyond_those_A": 3.85, "Voronoi_volume_A3": 19.8, "from_the_nearest_W_site_A": 0.19, "Bader_charge_e": 0.83}, "emptiest_W_site_before_it_was_emptied": {"height_A": 1.46, "neighbours_A": {"W": [2.74, 2.79, 2.81, 2.82, 2.83, 2.86, 2.91, 3.12, 3.18, 3.31, 3.32, 3.37, 3.38, 3.38, 3.42]}, "next_atom_beyond_those_A": 4.28, "Voronoi_volume_A3": 18.3}, "nearest_atom_to_that_site_now_A": 2.56, "Ta_to_that_A": 2.56, "over_the_lowest_form_eV": {"r²SCAN": 3.09}}, {"form": "I", "Ta": {"height_A": 1.03, "neighbours_A": {"W": [2.65, 2.67, 2.69, 2.7, 2.77, 2.88, 2.91, 2.97, 3.12, 3.18, 3.19]}, "next_atom_beyond_those_A": 3.52, "Voronoi_volume_A3": 17.4, "from_the_nearest_W_site_A": 0.04, "Bader_charge_e": 0.65}, "emptiest_W_site_before_it_was_emptied": {"height_A": 1.56, "neighbours_A": {"W": [2.72, 2.73, 2.78, 2.78, 2.79, 2.81, 2.82]}, "next_atom_beyond_those_A": 3.18, "Voronoi_volume_A3": 18.0}, "nearest_atom_to_that_site_now_A": 2.69, "Ta_to_that_A": 3.44, "over_the_lowest_form_eV": {"r²SCAN": 3.3}}], "lowest_form_over_the_lowest_state_of_Ta_here_eV": {"r²SCAN": 0.4, "PBEsol": 0.35, "RPBE": 0.27}, "main_hops": [{"hop": 1, "between_forms": ["one that isn't listed", "one that isn't listed"], "atoms_that_move_A": [["W", 2.68], ["Ta", 2.63], ["W", 1.34], ["W", 1.3], ["W", 1.21]], "Ta_at_the_top": {"height_A": 0.29, "neighbours_A": {"W": [2.57, 2.62, 2.69, 2.71, 2.8, 2.82, 2.91, 3.1]}, "next_atom_beyond_those_A": 3.26, "Voronoi_volume_A3": 18.0, "Bader_charge_e": 0.59}, "top_over_the_lowest_form_eV": {"r²SCAN": 2.58}}, {"hop": 2, "between_forms": ["one that isn't listed", "one that isn't listed"], "atoms_that_move_A": [["W", 2.73], ["Ta", 2.46]], "Ta_at_the_top": {"height_A": 0.28, "neighbours_A": {"W": [2.57, 2.62, 2.69, 2.7, 2.8, 2.82, 2.9, 3.1]}, "next_atom_beyond_those_A": 3.26, "Voronoi_volume_A3": 18.0, "Bader_charge_e": 0.6}, "top_over_the_lowest_form_eV": {"r²SCAN": 2.58}}, {"hop": 3, "between_forms": ["one that isn't listed", "one that isn't listed"], "atoms_that_move_A": [["W", 2.86], ["Ta", 2.51], ["W", 2.0], ["W", 1.97], ["W", 1.94]], "Ta_at_the_top": {"height_A": 0.3, "neighbours_A": {"W": [2.58, 2.62, 2.69, 2.71, 2.8, 2.82, 2.9, 3.1]}, "next_atom_beyond_those_A": 3.27, "Voronoi_volume_A3": 18.1, "Bader_charge_e": 0.6}, "top_over_the_lowest_form_eV": {"r²SCAN": 2.62}}, {"hop": 4, "between_forms": ["E", "D"], "atoms_that_move_A": [["W", 2.86], ["Ta", 2.51], ["W", 1.99], ["W", 1.96], ["W", 1.96]], "Ta_at_the_top": {"height_A": 0.29, "neighbours_A": {"W": [2.58, 2.61, 2.69, 2.71, 2.79, 2.83, 2.9, 3.1]}, "next_atom_beyond_those_A": 3.27, "Voronoi_volume_A3": 18.1, "Bader_charge_e": 0.6}, "top_over_its_two_ends_eV": {"r²SCAN": [2.0, 2.27]}, "top_over_the_lowest_form_eV": {"r²SCAN": 2.65}}, {"hop": 5, "between_forms": ["F", "H"], "atoms_that_move_A": [["Ta", 2.5], ["W", 1.72], ["W", 0.8]], "Ta_at_the_top": {"height_A": 1.96, "neighbours_A": {"W": [2.62, 2.75, 2.75, 2.81, 2.86, 2.9, 3.19, 3.2, 3.35]}, "next_atom_beyond_those_A": 3.65, "Voronoi_volume_A3": 21.3, "Bader_charge_e": 0.76}, "top_over_its_two_ends_eV": {"r²SCAN": [2.13, 0.86]}, "top_over_the_lowest_form_eV": {"r²SCAN": 3.95}}, {"hop": 6, "between_forms": ["G", "I"], "atoms_that_move_A": [["W", 3.44]], "W_at_the_top": {"height_A": 0.0, "neighbours_A": {"W": [2.59, 2.72, 2.8, 2.85, 2.94, 2.96, 3.19], "Ta": [2.85]}, "next_atom_beyond_those_A": 3.39, "Voronoi_volume_A3": 21.7, "Bader_charge_e": 0.03}, "top_over_its_two_ends_eV": {"r²SCAN": [2.14, 1.9]}, "top_over_the_lowest_form_eV": {"r²SCAN": 5.2}}], "lowest_route_along_[001]": {"hops_in_a_repeat": 35, "repeat_A": {"[001]": 12.68, "[1-20]": 0.0}, "highest_hop": 4, "migration_barrier_eV": {"r²SCAN": 2.65, "PBEsol": 2.6, "RPBE": 2.52}}, "lowest_route_along_[1-20]": {"hops_in_a_repeat": 28, "repeat_A": {"[001]": 0.0, "[1-20]": 7.09}, "highest_hop": 6, "migration_barrier_eV": {"r²SCAN": 5.2, "PBEsol": 5.23, "RPBE": 4.91}}}, {"defect": "Ta as an interstitial, or on a site beside an interstitial W atom", "searched": {"PET-MAD": {"starts": 344, "forms": 207, "paths": 1747}, "r²SCAN": {"forms": 50, "paths": 8, "further_tops_looked_at": 61}}, "forms": [{"form": "A", "Ta": {"height_A": 1.42, "neighbours_A": {"W": [2.75, 2.77, 2.86, 2.86, 2.87, 2.91, 3.05, 3.15, 3.19, 3.33, 3.35, 3.39, 3.41]}, "next_atom_beyond_those_A": 3.45, "Voronoi_volume_A3": 19.1, "from_the_nearest_W_site_A": 0.08, "Bader_charge_e": 0.9}, "W_atom_farthest_off_a_site": {"height_A": 0.13, "neighbours_A": {"W": [2.34, 2.44, 2.56, 2.64, 2.78, 2.79]}, "next_atom_beyond_those_A": 3.03, "Voronoi_volume_A3": 16.1, "from_the_nearest_W_site_A": 1.75}, "Ta_to_that_A": 3.74, "host_atoms_well_off_their_sites": 1, "over_the_lowest_form_eV": {"r²SCAN": 0.0}}, {"form": "B", "Ta": {"height_A": 1.43, "neighbours_A": {"W": [2.71, 2.77, 2.85, 2.87, 2.87, 2.91, 3.03, 3.18, 3.33, 3.33, 3.34, 3.38, 3.4, 3.46, 3.46, 3.5]}, "next_atom_beyond_those_A": 4.32, "Voronoi_volume_A3": 19.0, "from_the_nearest_W_site_A": 0.03, "Bader_charge_e": 0.9}, "W_atom_farthest_off_a_site": {"height_A": 0.13, "neighbours_A": {"W": [2.34, 2.42, 2.58, 2.65, 2.78, 2.8]}, "next_atom_beyond_those_A": 3.02, "Voronoi_volume_A3": 16.0, "from_the_nearest_W_site_A": 1.7}, "Ta_to_that_A": 3.33, "host_atoms_well_off_their_sites": 1, "over_the_lowest_form_eV": {"r²SCAN": 0.03}}, {"form": "C", "Ta": {"height_A": 1.44, "neighbours_A": {"W": [2.75, 2.77, 2.85, 2.86, 2.86, 2.91, 3.04, 3.14, 3.17, 3.34, 3.34, 3.39, 3.4]}, "next_atom_beyond_those_A": 3.46, "Voronoi_volume_A3": 19.1, "from_the_nearest_W_site_A": 0.18, "Bader_charge_e": 0.9}, "W_atom_farthest_off_a_site": {"height_A": 0.13, "neighbours_A": {"W": [2.34, 2.43, 2.57, 2.65, 2.78, 2.79]}, "next_atom_beyond_those_A": 3.02, "Voronoi_volume_A3": 16.0, "from_the_nearest_W_site_A": 1.69}, "Ta_to_that_A": 3.77, "host_atoms_well_off_their_sites": 2, "over_the_lowest_form_eV": {"r²SCAN": 0.05}}, {"form": "D", "Ta": {"height_A": 1.0, "neighbours_A": {"W": [2.63, 2.66, 2.75, 2.76, 2.84, 2.93, 3.0, 3.13, 3.19, 3.21, 3.24, 3.27, 3.37, 3.38]}, "next_atom_beyond_those_A": 4.07, "Voronoi_volume_A3": 17.9, "from_the_nearest_W_site_A": 0.43, "Bader_charge_e": 0.82}, "W_atom_farthest_off_a_site": {"height_A": 0.07, "neighbours_A": {"W": [2.36, 2.42]}, "next_atom_beyond_those_A": 2.71, "Voronoi_volume_A3": 15.4, "from_the_nearest_W_site_A": 1.7}, "Ta_to_that_A": 3.24, "host_atoms_well_off_their_sites": 3, "over_the_lowest_form_eV": {"r²SCAN": 0.78}}, {"form": "E", "Ta": {"height_A": 0.08, "neighbours_A": {"W": [2.33, 2.46, 2.62, 2.67, 2.82, 2.84]}, "next_atom_beyond_those_A": 3.01, "Voronoi_volume_A3": 16.3, "from_the_nearest_W_site_A": 1.71, "Bader_charge_e": 0.48}, "over_the_lowest_form_eV": {"r²SCAN": 0.84}}, {"form": "F", "Ta": {"height_A": 0.07, "neighbours_A": {"W": [2.33, 2.51, 2.57, 2.66, 2.81, 2.85]}, "next_atom_beyond_those_A": 3.09, "Voronoi_volume_A3": 16.4, "from_the_nearest_W_site_A": 1.64, "Bader_charge_e": 0.49}, "over_the_lowest_form_eV": {"r²SCAN": 0.89}}], "lowest_form_over_the_lowest_state_of_Ta_here_eV": {"r²SCAN": 2.71, "PBEsol": 2.67, "RPBE": 2.54}, "main_hops": [{"hop": 1, "between_forms": ["E", "F"], "atoms_that_move_A": [["Ta", 2.9], ["W", 0.97], ["W", 0.95]], "Ta_at_the_top": {"height_A": 0.01, "neighbours_A": {"W": [2.33, 2.4, 2.64, 2.68, 2.75, 2.9]}, "next_atom_beyond_those_A": 3.01, "Voronoi_volume_A3": 15.8, "Bader_charge_e": 0.37}, "top": "A saddle that converged only to 0.08 eV/Å.", "top_over_its_two_ends_eV": {"r²SCAN": [0.68, 0.64]}, "top_over_the_lowest_form_eV": {"r²SCAN": 1.53}}, {"hop": 2, "between_forms": ["D", "E"], "atoms_that_move_A": [["Ta", 2.72], ["W", 2.49], ["W", 2.26], ["W", 1.93], ["W", 0.9]], "Ta_at_the_top": {"height_A": 0.7, "neighbours_A": {"W": [2.41, 2.54, 2.61, 2.69, 2.75, 2.99]}, "next_atom_beyond_those_A": 3.1, "Voronoi_volume_A3": 16.5, "Bader_charge_e": 0.61}, "top_over_its_two_ends_eV": {"r²SCAN": [2.27, 2.21]}, "top_over_the_lowest_form_eV": {"r²SCAN": 3.06}}], "lowest_route_along_[001]": {"hops_in_a_repeat": 5, "repeat_A": {"[001]": 12.68, "[1-20]": 0.0}, "highest_hop": 1, "migration_barrier_eV": {"r²SCAN": 1.53, "PBEsol": 1.49, "RPBE": 1.51}}, "lowest_route_along_[1-20]": {"hops_in_a_repeat": 11, "repeat_A": {"[001]": 0.0, "[1-20]": 7.09}, "highest_hop": 2, "migration_barrier_eV": {"r²SCAN": 3.06, "PBEsol": 2.88, "RPBE": 2.82}}}], "result": {"in the perfect crystal": {"carried_in_r²SCAN_by": "Ta in place of W, with one W vacancy", "activation_energy_eV": {"r²SCAN": 5.48, "PBEsol": 5.17, "RPBE": 4.88}}, "along [001]": {"carried_in_r²SCAN_by": "Ta in place of W, with one W vacancy", "activation_energy_eV": {"r²SCAN": 3.06, "PBEsol": 2.95, "RPBE": 2.79}}, "along [1-20]": {"carried_in_r²SCAN_by": "Ta in place of W, with one W vacancy", "activation_energy_eV": {"r²SCAN": 5.61, "PBEsol": 5.54, "RPBE": 5.18}}, "segregation_energy_eV_negative_if_bound": {"r²SCAN": -0.33, "PBEsol": -0.29, "RPBE": -0.3}, "easiest_top_over_the_lowest_state_in_the_perfect_crystal_eV": {"r²SCAN": 2.72, "PBEsol": 2.66, "RPBE": 2.49}, "easiest_direction_less_the_perfect_crystal_eV": {"r²SCAN": -2.42, "PBEsol": -2.23, "RPBE": -2.09}, "agreement": "The methods agree on the sign. In r²SCAN, PBEsol and RPBE the activation energy is lower along the boundary. They span 0.33 eV, or 14% of the largest.", "with_the_segregation_energy_counted": {"about": "That difference plus the segregation energy is the change in the activation energy of the flux of Ta, while it's dilute and in equilibrium with the perfect crystal. A strongly bound one soon fills its sites, and then gains less.", "easiest_direction_less_the_perfect_crystal_eV": {"r²SCAN": -2.76, "PBEsol": -2.51, "RPBE": -2.39}, "agreement": "The methods agree on the sign. In r²SCAN, PBEsol and RPBE that flux has a lower activation energy along the boundary. They span 0.37 eV, or 13% of the largest."}, "log10_rates": {"about": "The common logarithm of (kT/h) exp(−E/kT), per second, with that activation energy as E. The prefactor is assumed, and entropies and correlation are left out, so it may be off by a few powers of ten.", "at_100_C": {"easiest direction": {"r²SCAN": -28.4, "PBEsol": -27.0, "RPBE": -24.8, "spread": 3.6}, "perfect crystal": {"r²SCAN": -61.1, "PBEsol": -56.9, "RPBE": -53.0, "spread": 8.1}}, "at_400_C": {"easiest direction": {"r²SCAN": -9.8, "PBEsol": -8.9, "RPBE": -7.7, "spread": 2.1}, "perfect crystal": {"r²SCAN": -27.9, "PBEsol": -25.6, "RPBE": -23.4, "spread": 4.5}}}}, "structures": {"of": "Ta in place of W, with one W vacancy, at the boundary, relaxed in r²SCAN", "cell_A": [[12.676, 0.0, 0.0], [0.0, 7.0861, 0.0], [0.0, 0.0, 26.4684]], "boundary_at_z_A": 13.23, "symbols": "W W W W W W W W W W W W W W W W W W W W W W W W W W W W W W W W W W W W W W W W W W W W W W W W W W W W W W W W W W W W W W W W W W W W W W W W W W W W W W W W W W W W W W W W W W W W W W W W W W W W W W W W W W W W W W W W W W W W W W W W W W W W W W W W W W W W W W W W W W W W W W W W Ta", "lowest_form_A": [[3.17, 1.64, 0.0], [10.77, 1.75, 0.14], [0.67, 1.76, 0.32], [5.54, 4.14, 1.03], [8.75, 4.18, 1.05], [2.37, 4.17, 1.06], [11.91, 4.21, 1.06], [7.13, 6.47, 1.43], [4.02, 6.43, 1.46], [10.3, 6.39, 1.52], [0.83, 6.36, 1.56], [5.5, 6.36, 24.9], [8.72, 6.39, 24.95], [2.32, 6.43, 25.01], [11.88, 6.47, 25.04], [7.11, 4.21, 25.4], [3.97, 4.17, 25.41], [10.26, 4.18, 25.42], [0.79, 4.14, 25.44], [5.67, 1.76, 26.15], [8.24, 1.75, 26.32], [5.57, 1.47, 2.3], [8.79, 1.44, 2.41], [2.4, 1.43, 2.5], [11.91, 1.41, 2.53], [7.17, 3.59, 3.12], [3.98, 3.59, 3.13], [10.34, 3.58, 3.14], [0.81, 3.57, 3.15], [5.58, 5.75, 3.72], [8.74, 5.74, 3.76], [2.42, 5.73, 3.78], [11.92, 5.72, 3.79], [7.16, 0.76, 4.49], [4.01, 0.76, 4.5], [10.32, 0.76, 4.53], [0.83, 0.75, 4.54], [5.58, 2.91, 5.22], [8.75, 2.91, 5.24], [2.42, 2.9, 5.26], [11.92, 2.91, 5.27], [7.17, 5.04, 5.91], [4.01, 5.04, 5.91], [10.33, 5.04, 5.92], [0.83, 5.04, 5.93], [5.59, 0.09, 6.62], [8.74, 0.08, 6.64], [2.43, 7.17, 6.65], [11.92, 7.16, 6.66], [7.17, 2.22, 7.36], [4.01, 2.21, 7.36], [10.34, 2.21, 7.37], [0.84, 2.21, 7.37], [5.59, 4.36, 8.04], [8.76, 4.36, 8.04], [2.43, 4.35, 8.05], [11.93, 4.35, 8.05], [7.17, 6.49, 8.78], [4.01, 6.49, 8.78], [10.34, 6.49, 8.79], [0.84, 6.49, 8.79], [5.59, 1.53, 9.5], [8.75, 1.52, 9.5], [2.42, 1.52, 9.5], [11.92, 1.52, 9.51], [7.18, 3.69, 10.15], [4.01, 3.68, 10.15], [10.35, 3.68, 10.16], [0.84, 3.67, 10.15], [5.62, 5.83, 10.93], [8.79, 5.82, 10.89], [2.44, 5.81, 10.87], [11.95, 5.81, 10.88], [7.19, 0.84, 11.71], [3.99, 0.84, 11.7], [10.34, 0.82, 11.73], [0.82, 0.82, 11.73], [5.59, 3.0, 12.22], [8.77, 3.01, 12.21], [2.41, 2.99, 12.21], [11.93, 3.0, 12.22], [4.01, 5.32, 13.02], [7.31, 5.33, 13.04], [0.93, 5.36, 13.04], [10.46, 5.37, 13.04], [7.13, 2.92, 14.28], [3.94, 2.91, 14.28], [10.3, 2.9, 14.29], [0.78, 2.9, 14.29], [8.69, 0.56, 14.65], [2.34, 0.56, 14.65], [11.85, 0.57, 14.65], [7.07, 5.55, 15.58], [3.85, 5.55, 15.57], [10.21, 5.57, 15.57], [0.69, 5.58, 15.57], [5.5, 3.41, 16.34], [8.67, 3.43, 16.35], [2.32, 3.43, 16.36], [11.83, 3.43, 16.36], [7.09, 1.28, 16.93], [3.9, 1.28, 16.94], [10.26, 1.28, 16.94], [0.74, 1.28, 16.95], [5.49, 6.29, 17.65], [8.67, 6.28, 17.68], [2.32, 6.28, 17.69], [11.83, 6.28, 17.7], [7.08, 4.16, 18.42], [3.91, 4.16, 18.43], [10.25, 4.16, 18.44], [0.74, 4.16, 18.45], [5.5, 2.02, 19.1], [8.68, 2.03, 19.1], [2.33, 2.03, 19.11], [11.84, 2.03, 19.12], [7.09, 7.0, 19.8], [3.91, 7.01, 19.81], [10.27, -0.08, 19.82], [0.74, -0.07, 19.84], [5.5, 4.9, 20.53], [8.68, 4.9, 20.55], [2.33, 4.9, 20.56], [11.85, 4.9, 20.57], [7.09, 2.78, 21.2], [3.92, 2.78, 21.21], [10.26, 2.78, 21.24], [0.75, 2.78, 21.26], [5.51, 0.64, 21.93], [8.69, 0.64, 21.94], [2.33, 0.65, 21.97], [11.85, 0.65, 21.99], [7.1, 5.63, 22.67], [3.93, 5.64, 22.68], [10.27, 5.65, 22.71], [0.76, 5.66, 22.74], [5.53, 3.5, 23.32], [8.67, 3.51, 23.34], [2.36, 3.51, 23.36], [11.85, 3.52, 23.37], [7.1, 1.36, 23.94], [3.94, 1.37, 23.98], [10.23, 1.39, 24.07], [0.77, 1.42, 24.16], [5.52, 7.62, 14.49]], "top_of_the_easiest_route_A": [[3.17, 1.64, 0.0], [10.77, 1.75, 0.14], [0.67, 1.76, 0.32], [5.54, 4.14, 1.03], [8.75, 4.18, 1.05], [2.37, 4.17, 1.06], [11.91, 4.21, 1.06], [7.13, 6.47, 1.43], [4.02, 6.43, 1.46], [10.3, 6.39, 1.52], [0.83, 6.36, 1.56], [5.5, 6.36, 24.9], [8.72, 6.39, 24.95], [2.32, 6.43, 25.01], [11.88, 6.47, 25.04], [7.11, 4.21, 25.4], [3.97, 4.17, 25.41], [10.26, 4.18, 25.42], [0.79, 4.14, 25.44], [5.67, 1.76, 26.15], [8.24, 1.75, 26.32], [5.58, 1.45, 2.31], [8.79, 1.42, 2.4], [2.4, 1.41, 2.49], [11.91, 1.39, 2.53], [7.17, 3.56, 3.11], [3.98, 3.56, 3.12], [10.34, 3.56, 3.13], [0.81, 3.54, 3.14], [5.59, 5.72, 3.73], [8.74, 5.71, 3.76], [2.42, 5.7, 3.77], [11.92, 5.69, 3.78], [7.17, 0.73, 4.49], [4.02, 0.72, 4.5], [10.32, 0.72, 4.52], [0.84, 0.71, 4.53], [5.59, 2.86, 5.22], [8.75, 2.86, 5.24], [2.43, 2.86, 5.24], [11.92, 2.86, 5.26], [7.17, 4.99, 5.91], [4.02, 5.0, 5.91], [10.33, 4.99, 5.92], [0.84, 4.99, 5.91], [5.61, 0.03, 6.63], [8.74, 0.02, 6.65], [2.44, 7.12, 6.63], [11.92, 7.11, 6.64], [7.18, 2.15, 7.37], [4.03, 2.15, 7.36], [10.34, 2.14, 7.36], [0.84, 2.15, 7.35], [5.61, 4.29, 8.06], [8.76, 4.28, 8.05], [2.44, 4.28, 8.01], [11.93, 4.28, 8.02], [7.18, 6.41, 8.81], [4.04, 6.43, 8.77], [10.34, 6.41, 8.77], [0.85, 6.42, 8.73], [5.61, 1.44, 9.54], [8.77, 1.42, 9.53], [2.44, 1.45, 9.48], [11.93, 1.43, 9.48], [7.19, 3.59, 10.17], [4.01, 3.61, 10.15], [10.38, 3.57, 10.14], [0.85, 3.59, 10.12], [5.63, 5.73, 11.0], [8.85, 5.71, 10.9], [2.42, 5.75, 10.74], [11.97, 5.72, 10.79], [7.17, 0.67, 11.85], [4.02, 0.77, 11.73], [10.34, 0.69, 11.77], [0.84, 0.74, 11.71], [5.56, 3.02, 12.22], [8.77, 2.93, 12.2], [2.4, 2.94, 12.2], [11.94, 2.89, 12.18], [5.92, 5.26, 13.97], [11.05, 5.3, 13.21], [3.62, 5.45, 13.04], [13.65, 5.35, 13.0], [7.11, 2.82, 14.31], [3.94, 2.93, 14.3], [10.24, 2.85, 14.31], [0.76, 2.94, 14.29], [5.38, 0.73, 14.61], [8.69, 0.69, 14.73], [2.3, 0.62, 14.69], [11.87, 0.66, 14.7], [3.85, 5.65, 15.68], [10.24, 5.68, 15.69], [0.67, 5.63, 15.56], [5.51, 3.53, 16.36], [8.64, 3.57, 16.34], [2.31, 3.51, 16.36], [11.81, 3.51, 16.36], [7.08, 1.35, 16.94], [3.91, 1.37, 16.96], [10.24, 1.38, 16.99], [0.73, 1.36, 16.97], [5.52, 6.35, 17.64], [8.64, 6.36, 17.68], [2.3, 6.36, 17.72], [11.83, 6.36, 17.72], [7.08, 4.24, 18.41], [3.91, 4.23, 18.44], [10.24, 4.23, 18.45], [0.73, 4.23, 18.45], [5.49, 2.09, 19.1], [8.66, 2.1, 19.11], [2.33, 2.1, 19.12], [11.83, 2.1, 19.13], [7.08, 7.06, 19.8], [3.91, 7.06, 19.81], [10.25, -0.02, 19.84], [0.74, -0.02, 19.86], [5.5, 4.95, 20.54], [8.67, 4.95, 20.56], [2.33, 4.95, 20.57], [11.84, 4.95, 20.57], [7.09, 2.82, 21.2], [3.92, 2.82, 21.22], [10.26, 2.82, 21.25], [0.75, 2.83, 21.26], [5.51, 0.68, 21.93], [8.68, 0.68, 21.94], [2.33, 0.69, 21.97], [11.85, 0.69, 21.99], [7.1, 5.66, 22.68], [3.92, 5.67, 22.69], [10.27, 5.69, 22.71], [0.75, 5.69, 22.75], [5.53, 3.52, 23.32], [8.67, 3.54, 23.34], [2.36, 3.54, 23.36], [11.84, 3.54, 23.36], [7.1, 1.38, 23.94], [3.94, 1.39, 23.98], [10.22, 1.41, 24.07], [0.77, 1.44, 24.16], [8.46, 5.27, 13.53]]}, "notes_on_the_results": {"doubts": ["For Ta in place of W, with one W vacancy, at the boundary: its highest hop along [001] moves 5 atoms at once, by 11.3 Å in all, in a cell only 7.1 Å wide, so its barrier may depend on that width.", "For Ta as an interstitial, or on a site beside an interstitial W atom, at the boundary: its highest hop along [1-20] moves 5 atoms at once, by 10.3 Å in all, in a cell only 7.1 Å wide, so its barrier may depend on that width."]}, "run_times": ["search for forms and paths on the learned potential PET-MAD, 32 runs (127 to 147 atoms): 1 to 4,774 s each on 8 vCPUs (AMD EPYC 9755).", "search for forms and paths on the learned potential PET-MAD, 3 runs (145 to 147 atoms): 95 to 9,397 s each on 16 vCPUs (AMD EPYC 9755, Intel Xeon 6975P-C).", "force constants on the learned potential PET-MAD, from which DFT's optimiser starts, 32 runs (145 to 147 atoms): 47 to 560 s each on 8 vCPUs (AMD EPYC 9755).", "r²SCAN relaxations of forms, paths and saddles in the DFT code, 38 runs (145 to 147 atoms): 11 to 384 s each on one H100.", "r²SCAN single point, with a search for lower electronic states, in the DFT code, 34 runs (127 to 147 atoms): 27 to 76 s each on one H100.", "PBEsol stresses of the perfect crystal, for its lattice, in the DFT code (1 atoms): 4 s on 16 vCPUs (AMD EPYC).", "PBEsol single point, with a search for lower electronic states, in the DFT code, 15 runs (127 to 147 atoms): 13 to 35 s each on one H100.", "RPBE stresses of the perfect crystal, for its lattice, in the DFT code (1 atoms): 5 s on 16 vCPUs (AMD EPYC).", "RPBE single point, with a search for lower electronic states, in the DFT code, 15 runs (127 to 147 atoms): 14 to 24 s each on one H100.", "r²SCAN single point, with a search for lower electronic states, in the DFT code, 2 runs (128 to 146 atoms): 241 to 611 s each on 16 vCPUs (AMD EPYC, Intel Xeon).", "PBEsol single point, with a search for lower electronic states, in the DFT code, 2 runs (128 to 146 atoms): 88 to 849 s each on 16 vCPUs (AMD EPYC, Intel Xeon).", "RPBE single point, with a search for lower electronic states, in the DFT code, 2 runs (128 to 146 atoms): 81 to 449 s each on 16 vCPUs (AMD EPYC, Intel Xeon).", "r²SCAN relaxations of forms, paths and saddles in the DFT code, 7 runs (127 to 128 atoms): 242 to 853 s each on 8 vCPUs (AMD EPYC 9755)."]}